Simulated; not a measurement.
{"formula": "ScZr2Rh2", "space_group": "Cmcm", "property": "relaxed structure and formation energy", "method": {"name": "r²SCAN", "program": "dft", "known_error": "On alloys and other crystals with few anions or none in our tests, it missed measured formation enthalpies by 0.05 eV per atom and volumes by 1.5% on average. Its competing phases and elements may have used any of our builds. Put on one zero, their energies agreed within 0.13 meV per atom in nine of ten, but about one magnetic run in fifty ended in another state."}, "notes": ["A learned potential took the relaxation's first steps, and DFT finished it. No distortion of lower symmetry was looked for, except any that an order of spins or orbitals brings, so the crystal may be unstable against one.", "The hull is built from a list of measured and predicted phases of these elements, in the same method. Most of those were relaxed by a learned potential and then loosely by DFT, which in a few left the potential's cell as it was.", "In our tests the cohesive energies of 22 transition metals missed by 0.4 eV per atom on average, and a compound carries its elements' errors in proportion.", "The states at the Fermi level are averaged over about 0.1 eV.", "A label such as Zr1 counts that element's sites, in the structure's order.", "The formation energy is relative to hcp Sc (ferromagnetic in r²SCAN, unlike the real metal; the moments lower that metal by about 40 meV per Sc atom), ω-Zr (lower in r²SCAN than its usual form) and fcc Rh.", "Our list of phases has no other structure of this formula, so none was compared."], "caution": "Some of these results are doubtful; see the notes after them.", "values": {"formation_energy_eV_per_atom": -0.72, "energy_above_hull_meV_per_atom": 65, "cohesive_energy_eV_per_atom": 5.98, "band_gap_eV": 0.0, "states_at_fermi_level_per_eV_per_atom": 0.57, "unenhanced_sommerfeld_coefficient_mJ_per_K2_per_mol_of_atoms": 1.35, "density_g_per_cm3": 7.86, "volume_Å3_per_atom": 18.31, "magnetic_order": "ferromagnetic", "kind_of_order_is_decided_in_this_method": false, "net_moment_μB_per_formula_unit": 0.3, "dimensions_of_bonding": 3, "is_polar": false, "nearest_neighbours_Å": {"Zr–Rh": 2.75, "Sc–Rh": 2.84}, "neighbours": {"Sc": "6 Rh (2 at 2.84 and 4 at 2.87 Å), 6 Zr (2 at 3.17, 2 at 3.19 and 2 at 3.26 Å) and 2 Sc at 3.38 Å", "Zr1": "2 Rh at 2.86 Å, 6 Zr (4 at 2.90 and 2 at 3.38 Å) and 4 Sc (2 at 3.17 and 2 at 3.26 Å)", "Zr2": "8 Rh (2 at 2.75, 2 at 2.79 and 4 at 2.87 Å), 2 Sc at 3.19 Å and 4 Zr (2 at 3.28 and 2 at 3.38 Å)", "Rh1": "4 Zr (2 at 2.75 and 2 at 2.86 Å), 4 Sc at 2.87 Å and 2 Rh at 3.24 Å", "Rh2": "6 Zr (2 at 2.79 and 4 at 2.87 Å), 2 Sc at 2.84 Å and 4 Rh (2 at 3.15 and 2 at 3.24 Å)"}, "lowest_mixture_of_other_formulas": [{"formula": "Zr2Rh", "space_group": "I4/mmm", "share_of_atoms": 0.6, "formation_energy_eV_per_atom": -0.591, "structure_is_by_analogy": true}, {"formula": "ScRh", "space_group": "Pm-3m", "share_of_atoms": 0.4, "formation_energy_eV_per_atom": -1.075, "structure_is_from": "the Materials Project"}], "energy_above_that_mixture_meV_per_atom": 65}, "structure": {"cell": {"a": 3.38, "b": 23.328, "c": 4.644}, "sites": [["Sc", "4c", 0, 0.1435, 0.25], ["Zr", "4c", 0, 0.7583, 0.25], ["Zr", "4c", 0, 0.9504, 0.25], ["Rh", "4c", 0, 0.3572, 0.25], ["Rh", "4c", 0, 0.5458, 0.25]], "relaxed_in": "r²SCAN", "before_relaxation": {"source": "a calculated one from the Alexandria database", "space_group": "Cmcm", "cell": {"a": 3.39, "b": 23.484, "c": 4.658}, "sites": [["Sc", "4c", 0, 0.1439, 0.25], ["Zr", "4c", 0, 0.757, 0.25], ["Zr", "4c", 0, 0.9504, 0.25], ["Rh", "4c", 0, 0.3566, 0.25], ["Rh", "4c", 0, 0.5463, 0.25]]}}, "notes_on_the_results": {"notes": ["The Zr₂Rh in the mixture lies 7 meV per atom below a measured form, which is in space group I4/mcm (COD 1524522).", "The magnetic order is undecided, since the lowest states are too close to rank with confidence. DFT often gives a metal weak moments that the real one lacks, so this one's may not be real."]}, "run_times": {"relaxation_and_ground_state": ["The learned potential PET-MAD, first guess at the structure, which DFT may not use (10 atoms): 16 s on 4 vCPUs (AMD EPYC).", "r²SCAN single point, 2 runs (10 atoms): 9 s (288 k-points, light settings) and 12 s (80 k-points, spin-polarised) on 4 vCPUs (AMD EPYC).", "r²SCAN single point, 11 runs (spin-polarised): from 14 s (20 atoms, 144 k-points, light settings) to 98 s (20 atoms, 320 k-points) on 16 vCPUs, summing to 7.4 min.", "r²SCAN relaxation, 3 runs (spin-polarised): from 20 s (10 atoms, 336 k-points, 7 steps) to 42 s (20 atoms, 320 k-points, 3 steps) on 16 vCPUs (AMD EPYC), summing to 90 s.", "r²SCAN single point with band energies (10 atoms, 640 k-points, bands at 227 k-points, spin-polarised): 19 s on 16 vCPUs (AMD EPYC).", "Together these used 2.5 vCPU-hours."]}}